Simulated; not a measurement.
{"formula": "Na2ThF6", "space_group": "P321", "property": "Bader charges", "method": {"name": "r²SCAN, with Bader's analysis of the density", "program": "our DFT code", "known_error": "In our tests on over 100 crystals, our DFT code's and VASP's mean charges of an element differed by 0.01 e in the median, and by about 0.3 e at most, in perchlorates, where our DFT code's match a calculation with all the electrons."}, "notes": ["A Bader charge is not an oxidation state: in a salt it's usually smaller, and in an alloy it also counts how the atoms share the space.", "Our own script averages the atoms' charges, and gives any maximum of the density on a bond between two like atoms of a non-metal or metalloid to those atoms.", "The values leave out spin–orbit coupling.", "The remaining notes are on the crystal's structure and ground state.", "The gap of a halide in r²SCAN is typically 25 to 35% too narrow, by our tests.", "With spin–orbit coupling a gap in r²SCAN is usually too narrow, so it needn't be nearer the real one than the gap without."], "values": {"mean_charges_e": {"Na": 0.91, "Th": 3.03, "F": -0.81}, "mean_basin_volumes_Å3": {"Na": 8.3, "Th": 16.2, "F": 14.1}}, "structure": {"cell": {"a": 5.946, "c": 3.838}, "sites": [["Na", "2d", "1/3", "2/3", 0.4111], ["Th", "1a", 0, 0, 0], ["F", "3e", 0.618, 0, 0], ["F", "3f", 0.2536, 0, 0.5]], "relaxed_in": "r²SCAN", "starting_structure": "a calculated one from the Materials Project"}, "ground_state": {"method": "r²SCAN", "program": "our DFT code", "energy_above_hull_meV_per_atom": 0, "magnetic_order": "none"}, "run_times": {"this_property": ["Our DFT code, r²SCAN single point with Bader charges (9 atoms, 480 k-points): 8 s on 4 vCPUs (AMD EPYC)."]}}